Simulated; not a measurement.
{"formula": "Sr2NiTeO6", "space_group": "P2_1/c", "property": "electric field gradients and quadrupole couplings", "method": {"name": "r²SCAN+U (U = 2.4 eV on Ni)", "program": "our DFT code", "known_error": "In our tests on 74 crystals, none a known magnet or with a U, 83 quadrupole couplings lay typically 10% from the measured ones, but small ones can be far off, and in four salts with nearly degenerate d orbitals Fe's Mössbauer splittings were mostly 1.6 to 3 times too large."}, "notes": ["The gradients are for atoms at rest. Vzz is the tensor's principal value of largest size. A coupling is the size of eQVzz/h, for the isotope's tabulated quadrupole moment Q (Stone, IAEA, INDC(NDS)-0833, 2021). A site's number counts its element's sites in the structure's order.", "Spin–orbit coupling is left out, which can move the gradients at and beside Te. In our tests it moved some heavy elements' by next to nothing, and Bi's in Bi₂Se₃ by over half.", "The gradient at Ni is less sure than the known error says. In our repeats of gradients over 0.3 × 10²¹ V/m² that passed our other checks, our DFT code's and VASP's sizes differed by over a quarter at 17 of 48 sites of Ni and 12 of 44 of Ir, against 4% of all others.", "The remaining notes are on the crystal's structure and ground state.", "In our tests on oxides of divalent Mn or Ni, the gap in r²SCAN with a U was mostly too narrow, by up to 1.8 eV.", "r²SCAN+U can choose the wrong magnetic order, or give one to a crystal that really has none."], "caution": "Some of these results are doubtful; see the notes after them.", "structure": {"cell": {"a": 5.629, "b": 5.588, "c": 9.7, "beta": 125.41}, "sites": [["Sr", "4e", 0.2523, 0.0148, 0.7496], ["Ni", "2a", 0, 0, 0], ["Te", "2d", 0.5, 0, 0.5], ["O", "4e", 0.2061, 0.0045, 0.2597], ["O", "4e", 0.2688, 0.721, 0.0281], ["O", "4e", 0.3092, 0.2381, 0.0279]], "relaxed_in": "r²SCAN+U (U = 2.4 eV on Ni)", "starting_structure": "a calculated one from the Alexandria database"}, "values": {"sites": {"Sr": {"Vzz_1e21_V_per_m2": -3.66, "asymmetry": 0.47, "isotope": "87Sr", "quadrupole_coupling_size_MHz": 27.0, "highest_NQR_line_MHz": 4.41}, "Ni": {"Vzz_1e21_V_per_m2": 0.199, "asymmetry": 0.84, "isotope": "61Ni", "quadrupole_coupling_size_MHz": 0.781, "highest_NQR_line_MHz": 0.434}, "Te": {"Vzz_1e21_V_per_m2": 0.46, "asymmetry": 0.16}, "O1": {"Vzz_1e21_V_per_m2": 12.2, "asymmetry": 0.02, "Vzz_axis": "towards a neighbouring Te", "isotope": "17O", "quadrupole_coupling_size_MHz": 7.54, "highest_NQR_line_MHz": 2.26}, "O2": {"Vzz_1e21_V_per_m2": 12.3, "asymmetry": 0.02, "Vzz_axis": "towards a neighbouring Te", "isotope": "17O", "quadrupole_coupling_size_MHz": 7.59, "highest_NQR_line_MHz": 2.28}, "O3": {"Vzz_1e21_V_per_m2": 12.3, "asymmetry": 0.02, "Vzz_axis": "towards a neighbouring Te", "isotope": "17O", "quadrupole_coupling_size_MHz": 7.59, "highest_NQR_line_MHz": 2.28}}}, "ground_state": {"method": "r²SCAN+U", "program": "our DFT code", "energy_above_hull_meV_per_atom": 0, "magnetic_order": "antiferromagnetic"}, "notes_on_the_results": {"notes": ["By Löwdin's projections, O1's p orbital along the axis of Vzz holds 1.51 electrons, and the two across it 1.79 each on average; O2's p orbital along the axis of Vzz holds 1.51 electrons, and the two across it 1.80 each on average; O3's p orbital along the axis of Vzz holds 1.51 electrons, and the two across it 1.80 each on average. These counts move charge from anions to cations, so they compare only between sites with like neighbours, and to about 0.03 electron. In our tests such counts followed large changes of a gradient, but not always those of about 10%.", "The gradients are those of the magnetic state, whose order, uneven filling of the orbitals or slight distortion can give a site a gradient or an asymmetry that the structure's symmetry forbids. Where it makes a site's atoms differ, the largest is given. Vzz runs from −0.20 to +0.20 at Ni and from +0.41 to +0.46 at Te. An NQR line leaves out the hyperfine field of that order, which would split it.", "Where the asymmetry is near 1, Vzz's sign and axis say little."]}, "run_times": {"this_property": ["Our DFT code, r²SCAN+U single point with electric field gradients (40 atoms, 96 k-points, spin-polarised): 1.8 min on 16 vCPUs (AMD EPYC).", "Our DFT code, r²SCAN+U single point (40 atoms, 96 k-points, spin-polarised): 2.5 min on 16 vCPUs (AMD EPYC).", "Together these used 69 vCPU-minutes."]}}